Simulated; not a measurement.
{"material": "amorphous SiO₂/largely crystalline HfO₂ with an oxide layer of Zr, at 3.6×10¹⁴ cations/cm²", "family": "thinner and thicker dipole layers between amorphous silica and largely crystalline hafnia", "design": {"dopant": "Zr", "codopant": null, "share": 50, "cations": 4}, "added_cations_1e14_per_cm2": {"Zr": 3.63}, "method": "Learned potentials made this structure. NEP89 quenched the two films, and PET-MAD relaxed them, and then, with every mass set to 25 u, melted the middle of the stack at 5000 K, held it at 3200 K for 4.5 ps, cooled it to 1400 K in 9 ps and then to 100 K, and relaxed it. r²SCAN at 500 eV (PAW, Γ point, dipole correction) then relaxed it for up to 12 steps, towards 0.12 eV/Å. Atoms tagged 0 stayed where the potentials put them, and those tagged 2 moved as one body. The undoped stacks' and crystalline oxides' values were calculated beforehand in the DFT code, with the same PAW files. A threshold shift is the vacuum step of a blank, which is the same stack with a layer of HfO₂, less this stack's. The blank's layer has as many cations as this one. What HSE06 adds to the blank is taken from a blank with eight. No cell was tested for whether bonds still join the silica to the hafnia.", "check_against_measurements": "At this dose the method failed its check. With La, Al and Y, mean shifts from the blank were 0.165 V off, where predicting no shift gives 0.166, though the three came out in the measured order. From the stack with no layer, which wasn't the check's zero, they were 0.05 V off. The measured values were interpolated or scaled from other doses, and the other elements and quantities are unchecked at this one. No measured shift was compared for Zr.", "limits": "There is no silicon channel, gate metal or fixed charge, and the layer was put at the interface by hand. The potentials have no explicit long-range electrostatics. PET-MAD's energies favour large dipoles more than r²SCAN's do, so it probably exaggerates differences between layers. The slab's free faces can set its gap. The melt's height is fixed by an assumed volume for each oxide, which the added thickness mostly repeats.", "note": "This is one small glass. Its step scatters from glass to glass by 0.6 to 1.2 V, depending on the layer, so only the mean of many is a prediction. A state's shares are as the DFT code divides it among the atoms, and another division would give other shares.", "zero_of_the_shifts": "The blank only adds HfO₂ to HfO₂, which should shift nothing, yet its vacuum step lies 0.21 ± 0.05 V from that of the stack with no layer, for an unknown cause. So the zero of these shifts is unsure by about that much, and those from the blank were mostly more negative than the measured ones. This layer's mean shift is negative from the blank and positive from the stack with no layer, so the calculation doesn't show which way it moves a threshold.", "threshold_shift_of_all_cells_V": {"mean": -0.005, "standard_error": 0.066, "cells": 126, "mean_from_the_stack_with_no_layer": 0.207}, "r2SCAN": {"vacuum_step_hafnia_less_silica_eV": -0.931, "slab_gap_eV": 3.962, "highest_filled_state_shares": {"Si": 0.0, "O": 0.96, "Hf": 0.04, "Zr": 0.0}, "lowest_empty_state_shares": {"Si": 0.01, "O": 0.39, "Hf": 0.24, "Zr": 0.36}, "threshold_shift_V": -1.027, "largest_force_left_eV_per_angstrom": 0.092, "dopants": {"Zr": {"effective_coordination_number": 5.24, "oxygen_bond_angstrom": 2.081, "share_of_its_oxygens_on_Si": 0.35, "share_of_its_oxygens_on_Hf": 0.76}}, "Si_O_Si_bridges": 41, "oxygens_on_one_Si": 14, "O_O_bonds": 0}, "structure_from_the_learned_potentials": {"cell_angstrom": [10.5, 10.5, 28.0], "elements": "Si Si Si O Si O Si O O O O Si Si Si Si O O Si O Si Si O O Si O Si O O Si O O Si O Si O Si Si O Si Si Si O O O O O O O O Si O O O O Si O O O O O O O O O O O O O O O O O O Hf Hf O O O O O O O O O Hf O O O O O O O O Hf O O O Hf O Hf O O Hf O Hf Hf Hf O O O Hf O O Hf Hf O O Hf O O Hf Hf O O O Hf Hf O O Hf Hf O Hf O O O O Hf Hf O O Hf O O O Zr O O Zr O Zr O Zr O O O", "tags": "101111000111011101011101101001101000010001110000010101001001000001010111211112112111222122212111221211221122222222112222112121111211212112121221111111111111", "positions_angstrom": [[3.029, 7.048, 11.149], [4.583, 10.281, 6.193], [5.626, 5.872, 11.112], [0.936, 0.254, 11.216], [4.482, 7.581, 15.536], [8.323, 4.125, 10.166], [7.96, 3.932, 8.579], [3.571, 0.845, 5.435], [2.392, 4.998, 7.697], [10.254, 7.693, 12.735], [5.915, 6.759, 9.778], [0.421, 6.236, 12.664], [2.43, 1.911, 5.952], [2.456, 10.199, 11.083], [4.289, 1.069, 12.939], [3.055, 0.57, 9.87], [4.439, 0.126, 7.796], [5.334, 2.75, 10.577], [9.932, 1.533, 7.452], [8.452, 5.415, 11.15], [9.95, 10.278, 10.801], [6.779, 2.131, 11.049], [4.771, 2.489, 8.974], [1.363, 4.424, 17.698], [4.357, 2.13, 11.722], [3.667, 1.329, 8.598], [3.208, 6.36, 9.704], [2.744, 3.464, 5.524], [8.448, 7.494, 6.75], [0.749, 5.569, 14.07], [0.364, 8.075, 15.569], [3.612, 7.319, 6.48], [10.239, 8.86, 10.128], [7.721, 10.218, 6.012], [0.664, 5.128, 5.832], [2.115, 6.365, 8.529], [6.062, 6.389, 8.219], [9.138, 0.798, 9.803], [2.249, 4.91, 6.072], [8.604, 1.15, 8.305], [9.87, 1.815, 5.848], [5.224, 4.359, 10.727], [8.775, 6.722, 10.285], [8.041, 4.798, 15.229], [9.361, 3.34, 5.51], [0.924, 1.578, 5.383], [7.606, 2.42, 8.12], [9.434, 7.773, 8.028], [8.337, 8.736, 5.71], [9.937, 7.447, 9.468], [4.711, 6.505, 7.359], [5.712, 0.247, 13.287], [7.852, 10.403, 7.624], [0.686, 10.293, 14.364], [9.651, 4.77, 6.254], [9.295, 4.494, 7.827], [0.7, 6.469, 9.292], [6.132, 10.405, 5.666], [3.072, 6.178, 5.424], [7.051, 5.721, 11.929], [4.128, 8.732, 5.894], [7.008, 7.414, 7.444], [8.808, 6.131, 5.92], [6.715, 4.896, 8.208], [2.352, 7.602, 7.49], [8.935, 2.691, 16.45], [8.712, 0.802, 5.268], [2.627, 8.596, 10.888], [2.51, 1.845, 7.579], [3.244, 10.446, 12.455], [3.651, 1.75, 14.243], [9.71, 5.192, 12.164], [8.51, 1.655, 22.658], [0.238, 7.136, 17.372], [8.821, 10.174, 18.503], [9.177, 5.409, 18.912], [7.819, 8.307, 14.597], [8.479, 3.405, 20.704], [4.907, 2.973, 16.375], [7.103, 9.158, 18.476], [0.825, 8.641, 22.732], [4.461, 8.634, 18.985], [3.756, 0.174, 16.658], [3.845, 6.663, 16.686], [4.634, 5.143, 21.188], [8.513, 8.647, 22.668], [8.477, 10.394, 20.712], [1.802, 6.289, 11.864], [5.754, 3.396, 20.892], [3.264, 1.647, 22.67], [8.482, 6.905, 20.702], [4.853, 1.529, 18.949], [0.509, 6.899, 20.902], [2.92, 2.078, 16.014], [4.494, 5.27, 19.085], [6.872, 3.487, 17.973], [3.265, 8.638, 22.658], [7.223, 6.896, 22.284], [1.069, 2.892, 15.307], [9.89, 5.151, 21.189], [6.755, 2.539, 14.003], [9.748, 8.431, 18.985], [7.218, 3.4, 22.284], [3.23, 6.876, 20.71], [7.834, 7.084, 18.684], [1.948, 9.42, 15.905], [9.89, 8.646, 21.201], [3.224, 10.4, 20.713], [3.225, 3.387, 20.704], [3.263, 5.134, 22.664], [9.89, 1.648, 21.196], [0.823, 1.649, 22.726], [0.82, 5.149, 22.722], [7.221, 10.398, 22.292], [5.201, 10.219, 17.944], [3.343, 8.478, 14.834], [0.502, 3.398, 20.906], [1.974, 10.394, 22.302], [6.074, 8.644, 22.716], [0.503, 10.396, 20.918], [8.899, 3.415, 18.499], [7.232, 6.557, 15.646], [6.069, 5.147, 22.713], [6.585, 0.778, 16.526], [8.51, 5.155, 22.655], [4.859, 3.453, 18.327], [3.373, 6.958, 18.555], [9.045, 10.247, 12.154], [8.401, 0.333, 14.425], [1.973, 6.89, 22.295], [9.664, 9.024, 14.019], [9.47, 10.282, 16.693], [4.633, 1.648, 21.194], [1.626, 5.826, 18.533], [6.071, 1.653, 22.717], [9.277, 1.535, 19.095], [6.538, 6.27, 17.487], [4.641, 8.642, 21.191], [6.902, 2.812, 15.929], [5.749, 10.397, 20.908], [8.771, 7.246, 16.913], [1.974, 3.394, 22.293], [5.755, 6.893, 20.893], [2.798, 3.676, 17.42], [5.491, 6.677, 14.672], [10.062, 4.212, 14.789], [1.423, 0.793, 16.588], [0.386, 3.34, 18.281], [6.615, 9.997, 14.926], [4.443, 6.688, 11.891], [10.217, 1.251, 15.491], [0.433, 5.211, 16.547], [7.916, 1.644, 12.712], [9.502, 2.571, 13.636], [1.894, 8.316, 17.646], [5.568, 8.72, 16.203]]}, "structure_after_r2SCAN": {"cell_angstrom": [10.5, 10.5, 28.0], "elements": "Si Si Si O Si O Si O O O O Si Si Si Si O O Si O Si Si O O Si O Si O O Si O O Si O Si O Si Si O Si Si Si O O O O O O O O Si O O O O Si O O O O O O O O O O O O O O O O O O Hf Hf O O O O O O O O O Hf O O O O O O O O Hf O O O Hf O Hf O O Hf O Hf Hf Hf O O O Hf O O Hf Hf O O Hf O O Hf Hf O O O Hf Hf O O Hf Hf O Hf O O O O Hf Hf O O Hf O O O Zr O O Zr O Zr O Zr O O O", "tags": "101111000111011101011101101001101000010001110000010101001001000001010111211112112111222122212111221211221122222222112222112121111211212112121221111111111111", "positions_angstrom": [[2.927, 7.112, 11.188], [4.583, 10.281, 6.193], [5.524, 5.927, 11.092], [0.832, 0.29, 11.179], [4.014, 7.924, 15.606], [8.303, 4.134, 10.182], [7.96, 3.932, 8.579], [3.571, 0.845, 5.435], [2.392, 4.998, 7.697], [10.047, 7.853, 12.817], [5.863, 6.799, 9.761], [0.272, 6.422, 12.761], [2.43, 1.911, 5.952], [2.359, 10.262, 11.077], [4.002, 1.265, 12.991], [3.02, 0.598, 9.868], [4.439, 0.126, 7.796], [5.197, 2.822, 10.59], [9.932, 1.533, 7.452], [8.376, 5.44, 11.156], [9.828, 10.324, 10.848], [6.625, 2.217, 11.081], [4.771, 2.489, 8.974], [0.878, 4.717, 17.727], [4.172, 2.273, 11.732], [3.667, 1.329, 8.598], [3.135, 6.373, 9.764], [2.744, 3.464, 5.524], [8.448, 7.494, 6.75], [0.538, 5.79, 14.193], [-0.11, 8.329, 15.663], [3.612, 7.319, 6.48], [10.084, 8.878, 10.202], [7.721, 10.218, 6.012], [0.664, 5.128, 5.832], [2.115, 6.365, 8.529], [6.062, 6.389, 8.219], [9.068, 0.828, 9.811], [2.249, 4.91, 6.072], [8.604, 1.15, 8.305], [9.87, 1.815, 5.848], [5.095, 4.432, 10.684], [8.734, 6.704, 10.252], [7.605, 5.099, 15.217], [9.361, 3.34, 5.51], [0.924, 1.578, 5.383], [7.606, 2.42, 8.12], [9.434, 7.773, 8.028], [8.337, 8.736, 5.71], [9.906, 7.468, 9.482], [4.711, 6.505, 7.359], [5.41, 0.468, 13.412], [7.852, 10.403, 7.624], [0.272, 10.531, 14.464], [9.651, 4.77, 6.254], [9.295, 4.494, 7.827], [0.69, 6.517, 9.287], [6.132, 10.405, 5.666], [3.072, 6.178, 5.424], [6.955, 5.747, 11.896], [4.128, 8.732, 5.894], [7.008, 7.414, 7.444], [8.808, 6.131, 5.92], [6.715, 4.896, 8.208], [2.352, 7.602, 7.49], [8.495, 3.019, 16.465], [8.712, 0.802, 5.268], [2.579, 8.664, 10.887], [2.51, 1.845, 7.579], [3.05, 10.575, 12.482], [3.276, 1.984, 14.234], [9.579, 5.322, 12.265], [7.87, 2.029, 22.711], [-0.296, 7.426, 17.47], [8.263, 10.536, 18.561], [8.683, 5.774, 18.98], [7.444, 8.544, 14.634], [7.84, 3.779, 20.756], [4.464, 3.308, 16.374], [6.557, 9.491, 18.513], [0.185, 9.015, 22.784], [3.897, 9.012, 19.032], [3.29, 0.506, 16.703], [3.359, 7.03, 16.765], [3.994, 5.517, 21.24], [7.873, 9.021, 22.72], [7.837, 10.768, 20.764], [1.657, 6.458, 11.949], [5.114, 3.77, 20.944], [2.624, 2.021, 22.722], [7.843, 7.279, 20.755], [4.326, 1.912, 18.979], [-0.13, 7.273, 20.955], [2.499, 2.39, 15.997], [3.936, 5.61, 19.136], [6.409, 3.83, 17.986], [2.626, 9.012, 22.711], [6.584, 7.27, 22.337], [0.652, 3.189, 15.328], [9.25, 5.525, 21.242], [6.455, 2.739, 14.038], [9.155, 8.783, 19.045], [6.578, 3.774, 22.337], [2.591, 7.25, 20.762], [7.278, 7.437, 18.725], [1.472, 9.716, 16.025], [9.25, 9.02, 21.253], [2.584, 10.774, 20.766], [2.585, 3.761, 20.757], [2.624, 5.508, 22.717], [9.25, 2.022, 21.249], [0.183, 2.023, 22.779], [0.18, 5.523, 22.774], [6.581, 10.772, 22.345], [4.691, 10.58, 18.024], [2.847, 8.796, 14.92], [-0.138, 3.772, 20.958], [1.335, 10.768, 22.354], [5.434, 9.018, 22.768], [-0.137, 10.77, 20.971], [8.427, 3.769, 18.521], [6.783, 6.834, 15.676], [5.429, 5.521, 22.766], [6.189, 1.096, 16.605], [7.87, 5.529, 22.707], [4.394, 3.828, 18.337], [2.835, 7.309, 18.618], [8.899, 10.382, 12.185], [8.089, 0.528, 14.457], [1.333, 7.264, 22.347], [9.323, 9.206, 14.041], [9.035, 10.62, 16.806], [3.993, 2.022, 21.246], [1.121, 6.121, 18.56], [5.431, 2.027, 22.77], [8.7, 1.904, 19.151], [6.035, 6.566, 17.508], [4.002, 9.016, 21.244], [6.458, 3.131, 15.946], [5.109, 10.771, 20.96], [8.251, 7.566, 16.973], [1.334, 3.768, 22.345], [5.116, 7.267, 20.946], [2.325, 3.997, 17.412], [5.024, 7.013, 14.747], [9.674, 4.506, 14.792], [0.99, 1.123, 16.627], [-0.081, 3.63, 18.339], [6.286, 10.253, 15.055], [4.36, 6.744, 11.896], [9.79, 1.537, 15.553], [-0.11, 5.488, 16.604], [7.654, 1.799, 12.792], [9.158, 2.81, 13.675], [1.341, 8.63, 17.772], [5.091, 9.068, 16.257]]}, "run_times": ["melt and quench of 2 cells with the learned potential PET-MAD, 64 runs (156 atoms): 1,876 to 5,556 s each on 4 vCPUs (AMD EPYC, Intel Xeon).", "r²SCAN relaxation, 128 runs (156 atoms): 100 to 693 s each on 16 vCPUs (AMD EPYC, Intel Xeon).", "HSE06 single point, 4 runs (156 atoms): 367 to 879 s each on 16 vCPUs (AMD EPYC, Intel Xeon)."]}